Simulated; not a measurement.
{"material": "amorphous Si₆₉Zr₁₇Ba₁₄ oxide", "family": "silicate glasses and oxynitrides", "design": {"base": "Si", "second": "Zr", "second_percent": 17, "third": "Ba", "third_percent": 14, "fourth": null, "fourth_percent": 0, "nitrogen": 0}, "nominal_atomic_percent": {"Ba": 4.9, "O": 65.03, "Si": 24.13, "Zr": 5.94}, "method": "One cell of this glass, which learned potentials quenched from the melt and DFT then relaxed. One cell's values scatter about the glass's. Springs kept the hot anions from pairing. So fast a quench leaves more disorder than a real glass has, and the composition may really crystallise or unmix. VASP then calculated the cells in r²SCAN+rVV10 at one k-point, without spin. A cell counts as relaxed if no force is over 0.15 eV/Å. A learned potential proposes how the ions follow a strain or a field, and directions in which it slides are pinned. That can leave one cell's modulus a fifth too high. The moduli are Voigt's averages, an upper bound. Neighbours are counted within 1.32 times the cation's usual distance to its three nearest anions, and their means are over the cations. The mean bond length averages each kind of bond's median. The formation energy is from the elements' crystals and molecules, whose runs had their own cutoff and k-meshes, with no correction. The electrons' responses are plain r²SCAN's. The spectrum is of independent electrons on a finer mesh, with the empty bands raised by HSE06's shift. Tauc's line is fitted where α is 30,000 to 200,000 per cm, and no gap is given where it ends well below the cells' lowest transitions. The index is at 633 nm, from ε∞ in a finite field, with that spectrum's dispersion.", "check_against_measurements": {"summary": "Against measurements on dense films and bulk glasses of oxides and oxynitrides, this method's mean error, and its root-mean-square error in a change, were: density 1% low and 5% (45 cases); Young's modulus 18% low and 21% (29 cases); index 1% high and 3% (34 cases); dielectric constant κ 3% low and 37% (76 cases); Tauc gap 13% low and 23% (31 cases, and 1 with no value). Over amorphous materials of all sorts, they were 1% high and 2% for 50 bond lengths, and 1% high and 13% for 53 coordination numbers. No formation energy or thermal conductivity was compared.", "properties": {"density": {"bar": "met", "least_change_taken_as_resolved": "12%"}, "Young's modulus": {"bar": "missed, with an error in a change of 21% (23% among films), against a bar of 11% and 64% for predicting no change", "least_change_taken_as_resolved": "26%"}, "refractive index": {"bar": "missed, with an error in a change of 4.1% among films, against a bar of 3.5% and 19% for predicting no change", "least_change_taken_as_resolved": "7%"}, "dielectric constant κ": {"bar": "missed, with an error in a change of 37% (45% among films), against a bar of 15% and 90% for predicting no change", "least_change_taken_as_resolved": "57%"}, "Tauc gap": {"bar": "missed, with an error in a change of 23%, against a bar of 9% and 39% for predicting no change", "least_change_taken_as_resolved": "26%"}, "mean bond length": {"bar": "missed, with an error in a change of 2.7% among films, against a bar of 2% and 22% for predicting no change", "least_change_taken_as_resolved": "4%"}, "mean coordination number": {"bar": "missed, with an error in a change of 13% (15% among films), against a bar of 10% and 69% for predicting no change", "least_change_taken_as_resolved": "17%"}}}, "atoms_in_the_cell": {"Ba": 5, "O": 65, "Si": 24, "Zr": 6}, "density_g_per_cm3": 3.209, "youngs_modulus_gpa": 56.541, "mean_coordination": 4.743, "mean_bond_length_angstrom": 1.982, "formation_energy_ev_per_atom": -3.117, "static_dielectric_constant": 7.196, "refractive_index": 1.621, "tauc_gap_ev": 6.15, "bulk_modulus_gpa": 34.603, "shear_modulus_gpa": 23.028, "electronic_dielectric_constant": 2.583, "hse06_gap_between_levels_at_gamma_ev": 5.417, "failures": [], "structure_from_the_learned_potential": {"cubic_cell_side_angstrom": 11.522, "positions_angstrom": {"Ba": [[1.676, 2.761, 10.435], [4.251, 6.737, 0.914], [10.732, 3.686, 2.149], [0.956, 6.01, 7.282], [9.38, 2.654, 8.142]], "O": [[11.207, 2.033, 5.408], [9.086, 4.556, 4.714], [0.487, 0.837, 7.599], [10.694, 8.973, 10.639], [4.431, 4.231, 2.856], [10.655, 0.05, 10.089], [8.698, 1.654, 10.604], [3.676, 9.171, 10.236], [4.463, 3.125, 5.257], [10.615, 9.385, 3.976], [0.84, 7.793, 5.128], [8.973, 8.717, 1.778], [4.548, 2.222, 10.202], [6.648, 0.558, 4.461], [0.571, 1.617, 1.09], [1.879, 4.697, 2.338], [4.848, 1.178, 2.64], [2.613, 5.766, 5.324], [6.231, 11.056, 0.931], [3.402, 7.124, 3.415], [6.744, 3.809, 4.263], [1.406, 10.43, 10.554], [4.486, 6.758, 8.292], [9.871, 6.466, 6.412], [9.282, 0.172, 5.389], [0.406, 10.36, 1.433], [4.312, 7.822, 5.904], [9.614, 6.376, 0.041], [3.326, 2.783, 1.027], [9.835, 0.351, 1.129], [2.256, 2.09, 6.183], [8.599, 4.053, 0.076], [0.74, 10.401, 5.885], [7.945, 9.231, 3.974], [9.366, 5.061, 9.191], [6.027, 7.506, 2.262], [5.27, 9.227, 7.769], [11.329, 0.476, 3.339], [8.463, 7.677, 9.315], [4.898, 4.963, 10.359], [2.532, 2.479, 3.619], [7.96, 2.336, 5.933], [4.723, 4.027, 8.191], [1.684, 9.75, 3.588], [3.556, 11.515, 11.296], [2.483, 5.257, 9.201], [5.22, 10.16, 3.434], [0.322, 3.421, 7.554], [2.714, 9.264, 1.123], [11.115, 4.182, 11.05], [6.76, 7.195, 7.018], [0.236, 9.862, 8.355], [9.102, 1.797, 3.682], [9.487, 7.02, 3.79], [6.834, 8.785, 11.464], [6.014, 11.03, 9.834], [6.593, 2.376, 0.625], [5.21, 5.682, 4.895], [8.396, 10.576, 10.859], [4.013, 0.56, 4.967], [11.406, 5.343, 4.413], [0.895, 7.701, 2.16], [6.942, 3.267, 9.677], [7.711, 4.604, 6.924], [2.667, 10.889, 7.821]], "Si": [[4.036, 5.357, 8.942], [6.762, 10.368, 11.091], [11.481, 10.14, 9.93], [9.413, 0.285, 11.106], [11.391, 0.341, 1.705], [1.382, 9.237, 2.088], [9.299, 8.602, 3.393], [3.314, 2.027, 4.976], [1.111, 10.85, 7.39], [2.808, 10.1, 11.261], [9.755, 4.976, 10.781], [5.185, 4.196, 4.294], [5.157, 0.162, 3.852], [10.368, 1.019, 4.473], [0.733, 2.173, 6.669], [9.964, 5.928, 4.872], [7.802, 3.929, 5.481], [3.916, 6.65, 4.876], [5.271, 7.715, 7.209], [5.318, 3.486, 9.625], [0.565, 9.31, 4.695], [7.664, 2.848, 11.1], [2.999, 3.502, 2.427], [8.054, 1.147, 4.816]], "Zr": [[4.339, 10.442, 8.877], [8.387, 6.404, 7.828], [8.94, 8.199, 11.195], [4.857, 1.321, 0.67], [1.469, 6.39, 3.623], [6.684, 9.224, 2.372]]}}, "structure_relaxed_by_dft": {"cubic_cell_side_angstrom": 11.512, "positions_angstrom": {"Ba": [[1.647, 2.734, 10.366], [4.26, 6.656, 0.926], [10.699, 3.68, 2.125], [0.947, 6.032, 7.329], [9.359, 2.61, 8.121]], "O": [[11.155, 2.07, 5.436], [9.057, 4.552, 4.71], [0.472, 0.868, 7.609], [10.693, 8.947, 10.621], [4.405, 4.227, 2.83], [10.688, 0.064, 10.136], [8.707, 1.654, 10.64], [3.7, 9.117, 10.204], [4.428, 3.143, 5.234], [10.606, 9.401, 3.982], [0.829, 7.794, 5.136], [8.983, 8.698, 1.789], [4.567, 2.18, 10.143], [6.635, 0.544, 4.42], [0.587, 1.633, 1.096], [1.861, 4.694, 2.32], [4.825, 1.186, 2.616], [2.603, 5.785, 5.319], [6.239, 11.085, 0.925], [3.379, 7.142, 3.404], [6.718, 3.808, 4.244], [1.428, 10.363, 10.554], [4.454, 6.74, 8.267], [9.864, 6.438, 6.429], [9.272, 0.17, 5.379], [0.433, 10.363, 1.448], [4.302, 7.846, 5.899], [9.665, 6.358, 0.041], [3.313, 2.782, 0.985], [9.844, 0.353, 1.179], [2.231, 2.098, 6.161], [8.577, 4.074, 0.067], [0.733, 10.42, 5.885], [7.928, 9.23, 3.976], [9.348, 5.035, 9.168], [6.023, 7.474, 2.286], [5.232, 9.238, 7.802], [11.354, 0.506, 3.366], [8.429, 7.629, 9.347], [4.937, 4.932, 10.315], [2.515, 2.463, 3.585], [7.922, 2.325, 5.915], [4.744, 4.003, 8.143], [1.7, 9.752, 3.602], [3.602, 11.459, 11.214], [2.497, 5.183, 9.2], [5.181, 10.144, 3.394], [0.319, 3.452, 7.574], [2.746, 9.252, 1.136], [11.099, 4.135, 11.015], [6.74, 7.212, 7.024], [0.208, 9.886, 8.349], [9.091, 1.797, 3.668], [9.486, 7.023, 3.815], [6.837, 8.793, 11.493], [6.075, 11.03, 9.812], [6.565, 2.412, 0.62], [5.193, 5.698, 4.865], [8.426, 10.56, 10.885], [4.001, 0.565, 4.949], [11.395, 5.319, 4.429], [0.891, 7.704, 2.165], [6.964, 3.23, 9.639], [7.673, 4.592, 6.922], [2.646, 10.9, 7.847]], "Si": [[4.044, 5.321, 8.908], [6.783, 10.371, 11.093], [11.482, 10.131, 9.936], [9.432, 0.29, 11.141], [11.413, 0.355, 1.731], [1.408, 9.234, 2.1], [9.295, 8.603, 3.406], [3.291, 2.029, 4.953], [1.096, 10.871, 7.393], [2.839, 10.042, 11.238], [9.755, 4.96, 10.752], [5.161, 4.208, 4.271], [5.132, 0.159, 3.822], [10.361, 1.036, 4.48], [0.719, 2.205, 6.675], [9.952, 5.911, 4.882], [7.769, 3.922, 5.473], [3.907, 6.677, 4.866], [5.244, 7.733, 7.219], [5.339, 3.455, 9.577], [0.567, 9.316, 4.702], [7.66, 2.851, 11.089], [2.975, 3.49, 2.395], [8.038, 1.132, 4.794]], "Zr": [[4.342, 10.497, 8.908], [8.358, 6.387, 7.824], [8.948, 8.175, 11.205], [4.847, 1.329, 0.644], [1.453, 6.377, 3.626], [6.669, 9.203, 2.369]]}}, "run_times": ["melt and quench on the learned potential PET-MAD-S 1.6 (with VASP's single points, to correct its pressure), 6 runs (100 to 103 atoms): 5,910 to 16,957 s each on 4 vCPUs (AMD EPYC).", "r²SCAN+rVV10 relaxation in VASP, 6 runs (100 to 103 atoms): 210 to 1,277 s each on 16 vCPUs (AMD EPYC, Intel Xeon).", "r²SCAN response to a field in VASP, 4 runs (100 atoms): 1,305 to 2,478 s each on 16 vCPUs (AMD EPYC, Intel Xeon).", "r²SCAN response to a field in VASP (again, by damped steps, as the Born charges had missed their sum rule) (100 atoms): 3,129 s on 16 vCPUs (AMD EPYC).", "r²SCAN+rVV10 force constants in VASP, 4 runs (100 atoms): 407 to 631 s each on 16 vCPUs (AMD EPYC, Intel Xeon).", "r²SCAN+rVV10 elastic constants in VASP, 6 runs (100 to 103 atoms): 548 to 2,102 s each on 16 vCPUs (AMD EPYC).", "HSE06 levels in VASP, 4 runs (100 atoms): 208 to 404 s each on 16 vCPUs (AMD EPYC, Intel Xeon).", "r²SCAN optical spectrum in VASP, 4 runs (100 atoms): 624 to 1,015 s each on 16 vCPUs (AMD EPYC, Intel Xeon)."]}